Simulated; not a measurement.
{"formula": "Na6MnBr6Cl2", "space_group": "Fm-3m", "property": "altermagnetism and spin splitting", "method": {"name": "r²SCAN+U+rVV10 (U = 1.7 eV on Mn)", "program": "dft", "known_error": "Its classing of a given order agreed with a second analysis for all 137 antiferromagnets in our tests, so it is as sure as the calculated order and structure."}, "notes": ["The remaining notes are on the crystal's structure and ground state.", "In our tests on five chlorides and bromides, the gap in r²SCAN with a U was up to 1.5 eV too narrow.", "r²SCAN+U+rVV10 can choose the wrong magnetic order, or give one to a crystal that really has none."], "structure": {"cell": {"a": 11.532}, "sites": [["Na", "24d", 0, 0.25, 0.25], ["Mn", "4a", 0, 0, 0], ["Br", "24e", 0.2358, 0, 0], ["Cl", "8c", 0.25, 0.25, 0.25]], "relaxed_in": "r²SCAN+U+rVV10 (U = 1.7 eV on Mn)", "starting_structure": "a calculated one, made by putting other elements into a structure from the Materials Project or the Crystallography Open Database and relaxing it with the learned potential PET-OMat"}, "values": {"is_altermagnet": false, "largest_spin_moment_within_a_sphere_μB": 4.58}, "ground_state": {"method": "r²SCAN+U+rVV10", "program": "dft", "energy_above_hull_meV_per_atom": 9, "magnetic_order": "antiferromagnetic"}, "notes_on_the_results": {"notes": ["In the calculated order, spins are opposed in 2/3 of the Mn–Mn pairs at 8.15 Å and in none at 11.53 Å. The real crystal's pattern can be another.", "It isn't an altermagnet, since a translation takes one spin's atoms to the other's, which makes the two spins' bands the same at every k-point. None of the orders that were searched is one.", "The remaining notes are on the crystal's structure and ground state.", "The spins lie 8.2 Å or more apart and hardly couple, so they would be paramagnetic at all but the lowest temperatures."]}}